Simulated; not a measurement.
{"formula": "Zr3AuP", "space_group": "Cmcm", "property": "electric field gradients and quadrupole couplings", "method": {"name": "r²SCAN", "program": "dft", "known_error": "These runs use's own PAW data, which differ from the ground state's."}, "notes": ["The gradients are for atoms at rest. Vzz is the tensor's principal value of largest size. A coupling is the size of eQVzz/h, for the isotope's tabulated quadrupole moment Q (Stone, IAEA, INDC(NDS)-0833, 2021). A site's number counts its element's sites in the structure's order.", "Spin–orbit coupling is left out, which can move the gradients at and beside Au. In our tests it moved some heavy elements' by next to nothing, and Bi's in Bi₂Se₃ by over half."], "caution": "Some of these results are doubtful; see the notes after them.", "structure": {"cell": {"a": 3.688, "b": 11.586, "c": 9.654}, "sites": [["Zr", "4c", 0, 0.0631, 0.25], ["Zr", "8f", 0, 0.3576, 0.0616], ["Au", "4c", 0, 0.7497, 0.25], ["P", "4a", 0, 0, 0]], "relaxed_in": "r²SCAN", "starting_structure": "a calculated one from the Open Quantum Materials Database"}, "values": {"sites": {"Zr1": {"Vzz_1e21_V_per_m2": -7.72, "asymmetry": 0.46, "isotope": "91Zr", "quadrupole_coupling_size_MHz": 32.9, "highest_NQR_line_MHz": 9.49}, "Zr2": {"Vzz_1e21_V_per_m2": 4.69, "asymmetry": 0.15, "isotope": "91Zr", "quadrupole_coupling_size_MHz": 20.0, "highest_NQR_line_MHz": 5.96}, "Au": {"Vzz_1e21_V_per_m2": -25.0, "asymmetry": 0.4, "Vzz_axis": "along c", "isotope": "197Au", "quadrupole_coupling_size_MHz": 330, "highest_NQR_line_MHz": 169}, "P": {"Vzz_1e21_V_per_m2": -0.7, "asymmetry": 0.43}}}, "ground_state": {"method": "r²SCAN", "program": "dft", "energy_above_hull_meV_per_atom": 57, "magnetic_order": "none"}, "notes_on_the_results": {"notes": ["By Löwdin's projections in the DFT code, Au's d orbitals hold 9.48 electrons, and dxy + dx²−y² − (dxz + dyz)/2 − dz² is −0.01, with z along the axis of Vzz. These counts move charge from anions to cations, so they compare only between sites with like neighbours, and to about 0.03 electron. A positive imbalance makes Vzz more positive, but uneven p orbitals, which aren't counted, often outweigh it.", "The gradient at Au is less sure than the known error says. Those of linear gold(I) were 11 to 38% too small, and those of square-planar gold(III) up to 1.9 mm/s off, most of all where the measured one is near zero.", "At Zr1, Zr2 and P, a coarser mesh of k-points may change the gradient by up to a quarter, or by 0.04 × 10²¹ V/m² where it is small."]}, "run_times": {"this_property": ["r²SCAN single point with electric field gradients (10 atoms, 1,800 k-points): 2.2 min on 4 vCPUs (Intel Xeon).", "r²SCAN single point with electric field gradients on a coarser k-mesh as a check (10 atoms, 960 k-points): 55 s on 4 vCPUs (Intel Xeon).", "r²SCAN single point (10 atoms, 432 k-points): 47 s on 4 vCPUs (Intel Xeon).", "Together these used 16 vCPU-minutes."]}}